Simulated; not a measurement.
{"formula": "TaNiTe2", "space_group": "Pmna", "property": "relaxed structure and formation energy", "method": {"name": "r²SCAN+rVV10", "program": "dft", "known_error": "On layered crystals in our tests, it missed measured formation enthalpies by 0.08 eV per atom and volumes by 1.9% on average. Its competing phases and elements may have used any of our builds. Put on one zero, their energies agreed within 0.13 meV per atom in nine of ten, but about one magnetic run in fifty ended in another state."}, "notes": ["A learned potential took the relaxation's first steps, and DFT finished it. No distortion of lower symmetry was looked for, except any that an order of spins or orbitals brings, so the crystal may be unstable against one.", "The values with spin–orbit coupling rest on a further run, with no atom moved. All the others leave it out.", "The hull is built from a list of measured and predicted phases of these elements, in the same method. Most of those were relaxed by a learned potential and then loosely by DFT, which in a few left the potential's cell as it was.", "In our tests the cohesive energies of 22 transition metals missed by 0.4 eV per atom on average, and a compound carries its elements' errors in proportion.", "The states at the Fermi level are averaged over about 0.1 eV.", "A label such as Te1 counts that element's sites, in the structure's order.", "The formation energy is relative to ferromagnetic fcc Ni, bcc Ta and trigonal Te."], "caution": "Some of these results are doubtful; see the notes after them.", "structure": {"cell": {"a": 7.891, "b": 7.36, "c": 6.24}, "sites": [["Ni", "4h", 0, 0.1166, 0.1435], ["Ta", "4e", 0.2946, 0, 0], ["Te", "4g", 0.25, 0.3158, 0.25], ["Te", "4h", 0, 0.2219, 0.7491]], "relaxed_in": "r²SCAN+rVV10", "before_relaxation": {"source": "a calculated one from the Materials Project", "space_group": "Pmna", "cell": {"a": 7.94, "b": 7.554, "c": 6.276}, "sites": [["Ni", "4h", 0, 0.1144, 0.1416], ["Ta", "4e", 0.2929, 0, 0], ["Te", "4g", 0.25, 0.3077, 0.25], ["Te", "4h", 0, 0.2151, 0.7469]]}}, "values": {"formation_energy_eV_per_atom": -0.417, "energy_above_hull_meV_per_atom": 0, "cohesive_energy_eV_per_atom": 4.98, "band_gap_eV": 0.0, "states_at_fermi_level_per_eV_per_atom": 0.41, "unenhanced_sommerfeld_coefficient_mJ_per_K2_per_mol_of_atoms": 0.98, "density_g_per_cm3": 9.07, "volume_Å3_per_atom": 22.65, "magnetic_order": "none", "formation_energy_with_spin_orbit_eV_per_atom": -0.413, "band_gap_with_spin_orbit_eV": 0.0, "states_at_fermi_level_with_spin_orbit_per_eV_per_atom": 0.43, "dimensions_of_bonding": 2, "is_polar": false, "nearest_neighbours_Å": {"Ni–Ni": 2.48, "Ni–Te": 2.55, "Ni–Ta": 2.64}, "neighbours": {"Ni": "1 Ni at 2.48 Å, 4 Te (2 at 2.55 and 2 at 2.58 Å) and 4 Ta (2 at 2.64 and 2 at 2.88 Å)", "Ta": "4 Ni (2 at 2.64 and 2 at 2.88 Å), 6 Te (2 at 2.78, 2 at 2.82 and 2 at 3.24 Å) and 3 Ta (2 at 3.20 and 1 at 3.24 Å) [TaTe₆ octahedron, uneven bonds, angles 76 to 109°]", "Te1": "2 Ni at 2.55 Å (110° apart) and 2 Ta at 2.82 Å", "Te2": "2 Ni at 2.58 Å and 4 Ta (2 at 2.78 and 2 at 3.24 Å)"}, "lowest_mixture_of_other_formulas": [{"formula": "Ta2Ni3Te5", "space_group": "Pnma", "share_of_atoms": 0.714, "formation_energy_eV_per_atom": -0.415, "structure_is_from": "the Materials Project"}, {"formula": "Ta2Te3", "space_group": "C2/m", "share_of_atoms": 0.238, "formation_energy_eV_per_atom": -0.417, "structure_is_from": "the Materials Project"}, {"formula": "TaNi3", "space_group": "I4/mmm", "share_of_atoms": 0.048, "formation_energy_eV_per_atom": -0.346, "structure_is_from": "the Materials Project"}], "energy_above_that_mixture_meV_per_atom": -4}, "notes_on_the_results": {"notes": ["Through its 4 Te, Ni shares faces with 2 Ta, edges with 1 Ni and 2 Ta, and corners with 2 Ni (Ni–Te–Ni 110°) and 2 Ta. Through its 6 Te, Ta shares faces with 2 Ni and 2 Ta, edges with 2 Ni and 2 Ta, and corners with 2 Ni and 4 Ta (Ta–Te–Ta 113°).", "The strongest bonds, judged by their lengths, form layers, and the shortest contact between those is Te–Te at 3.93 Å.", "Another structure of this formula, one built by analogy with a form of CoTaTe₂, in space group P2_1/c, is level with the crystal, and has nearly the same volume.", "The relaxed crystal is itself among the listed phases, one from the Materials Project, and the Materials Project or the COD lists a sample in its space group.", "No lower state came from starting with parallel or opposed spins."]}, "run_times": {"relaxation_and_ground_state": ["r²SCAN+rVV10 single point, 11 runs: from 12 s (16 atoms, 96 k-points, light settings) to 4.2 min (32 atoms, 4×4×4 k-mesh, spin-polarised, light settings) on 4 vCPUs, summing to 11 min.", "r²SCAN+rVV10 single point, 4 runs (spin-polarised, light settings): from 12 s (16 atoms, 96 k-points) to 30 s (32 atoms, 4×4×4 k-mesh) on 16 vCPUs (AMD EPYC), summing to 70 s.", "r²SCAN+rVV10 single point (32 atoms, 48 k-points, spin-polarised, light settings): 4 s on one H100 GPU.", "r²SCAN+rVV10 relaxation, 2 runs (16 atoms): 91 s (240 k-points, 5 steps) and 98 s (120 k-points, 7 steps) on 4 vCPUs (Intel Xeon).", "r²SCAN+rVV10 single point with band energies (16 atoms, 120 k-points, bands at 142 k-points): 20 s on 16 vCPUs (AMD EPYC).", "r²SCAN+rVV10 single point with density of states (16 atoms, 54 k-points, 432-point k-mesh for the density of states): 14 s on 16 vCPUs (AMD EPYC).", "r²SCAN+rVV10+SOC single point with density of states (16 atoms, 54 k-points, 432-point k-mesh for the density of states): 55 s on 16 vCPUs (AMD EPYC).", "Together these used 1.7 vCPU-hours and 4 s of an H100."]}}